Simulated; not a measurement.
{"formula": "CeNpSbN2", "space_group": "I4mm", "property": "band gap", "method": {"name": "HSE06, without phonons or spin–orbit coupling", "program": "dft", "known_error": "In our tests HSE06 left no gap in two magnets that are measured to have one of about 1 eV or more."}, "notes": ["The calculation keeps the crystal's symmetry, so it could miss a gap that needs orbitals or charges to order, or atoms to pair.", "The remaining notes are on the crystal's structure and ground state.", "r²SCAN leaves the 4f electron of trivalent Ce at the Fermi level, which can make an insulator a metal. A partly filled 4f shell has several states in r²SCAN, and a calculation can end in one that is up to 0.1 eV per atom above the lowest.", "A partly filled 5f shell has several states in r²SCAN, and a calculation can end in one that is up to 0.1 eV per atom above the lowest, with another gap and another ranking of the magnetic orders. In our tests, r²SCAN's volumes for metals with moments on uranium, plutonium or americium ran from 6% too small to 15% too large.", "The ground state's moments on neptunium are the spins alone, without the orbital moments that spin–orbit coupling brings. The real moments on neptunium, and their order, may be quite different, and in many such metals they vanish.", "DFT can miss strong correlation in the 5f bands of neptunium, so the real states at the Fermi level may be quite different.", "r²SCAN can give a metal moments that are too large, or that the real one lacks, and can choose the wrong order."], "caution": "The crystal's structure or ground state is in some doubt; see the notes after the results.", "structure": {"cell": {"a": 3.912, "c": 13.087}, "sites": [["Ce", "2a", 0, 0, 0], ["Np", "2a", 0, 0, 0.3277], ["Sb", "2a", 0, 0, 0.6657], ["N", "4b", 0, 0.5, 0.4083]], "relaxed_in": "r²SCAN", "starting_structure": "a calculated one from the Alexandria database"}, "values": {"band_gap_eV": 0.0}, "ground_state": {"method": "r²SCAN", "program": "dft", "energy_above_hull_meV_per_atom": 2, "band_gap_eV": 0.0, "band_gap_with_spin_orbit_eV": 0.0, "magnetic_order": "ferromagnetic", "kind_of_order_is_decided_in_this_method": false}, "notes_on_the_results": {"notes": ["Neither spin has a gap at the Fermi level in HSE06.", "The remaining notes are on the crystal's structure and ground state.", "A distortion to a lower symmetry strains the crystal by up to 0.7% and shifts atoms by up to 0.03 Å, which is averaged out in the structure that is given."]}, "run_times": {"this_property": ["HSE06 single point with band energies, 2 runs (10 atoms, 80 k-points, bands at 12 k-points, spin-polarised): 59 min to 2.3 h each on 16 vCPUs (Intel Xeon).", "PBEsol+U single point, with its SCF unconverged (10 atoms, 16 k-points, spin-polarised): 5.0 min on 4 vCPUs (Intel Xeon).", "PBEsol+U single point, 3 runs (10 atoms, 16 k-points, spin-polarised): 25 s to 2.5 min each on 4 vCPUs (Intel Xeon), summing to 3.9 min.", "PBEsol+U search for the lowest filling of the orbitals (10 atoms, 16 k-points, spin-polarised, light settings): 3.5 min on 4 vCPUs (Intel Xeon).", "HSE06 single point with band energies, with its SCF unconverged, 4 runs (10 atoms, 80 k-points, bands at 12 k-points, spin-polarised): 87 s to 2.4 min each on 16 vCPUs, summing to 7.9 min.", "Together these used 55 vCPU-hours."]}}